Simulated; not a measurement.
{"formula": "KAgSbBr5", "space_group": "C2/c", "property": "electric field gradients and quadrupole couplings", "method": {"name": "r²SCAN+rVV10", "program": "dft", "known_error": "In our tests on 74 crystals, 83 quadrupole couplings of various elements lay typically 10% from the measured ones, and within 25% four times in five, though small ones can be far off."}, "notes": ["The gradients are for atoms at rest. Vzz is the tensor's principal value of largest size. A coupling is the size of eQVzz/h, for the isotope's tabulated quadrupole moment Q (Stone, IAEA, INDC(NDS)-0833, 2021). A site's number counts its element's sites in the structure's order.", "Spin–orbit coupling is left out, which can move the gradients at and beside Sb. In our tests it moved some heavy elements' by next to nothing, and Bi's in Bi₂Se₃ by over half.", "The remaining notes are on the crystal's structure and ground state.", "r²SCAN+rVV10 puts Cu's and Ag's filled d levels too high, so such a compound's gap is typically 1 to 2 eV too narrow, and can close.", "With spin–orbit coupling a gap in r²SCAN+rVV10 is usually too narrow, so it needn't be nearer the real one than the gap without."], "caution": "Some of these results are doubtful; see the notes after them.", "values": {"sites": {"K": {"Vzz_1e21_V_per_m2": -1.74, "asymmetry": 0.69, "isotope": "39K", "quadrupole_coupling_size_MHz": 2.54, "highest_NQR_line_MHz": 1.37}, "Ag": {"Vzz_1e21_V_per_m2": 3.42, "asymmetry": 0.83}, "Sb": {"Vzz_1e21_V_per_m2": 6.13, "asymmetry": 0.51, "isotope": "121Sb", "quadrupole_coupling_size_MHz": 80.4, "highest_NQR_line_MHz": 23.0}, "Br1": {"Vzz_1e21_V_per_m2": 28.7, "asymmetry": 0.74, "Vzz_axis": "along c", "isotope": "79Br", "quadrupole_coupling_size_MHz": 214, "highest_NQR_line_MHz": 117}, "Br2": {"Vzz_1e21_V_per_m2": 25.0, "asymmetry": 0.32, "Vzz_axis": "towards a neighbouring Sb", "isotope": "79Br", "quadrupole_coupling_size_MHz": 187, "highest_NQR_line_MHz": 94.9}, "Br3": {"Vzz_1e21_V_per_m2": 24.0, "asymmetry": 0.63, "Vzz_axis": "at 43° to its shortest bond (to Ag)", "isotope": "79Br", "quadrupole_coupling_size_MHz": 179, "highest_NQR_line_MHz": 95.3}}}, "structure": {"cell": {"a": 8.85, "b": 12.53, "c": 10.163, "beta": 108.91}, "sites": [["K", "4e", 0, 0.3702, 0.25], ["Ag", "4e", 0, 0.6748, 0.25], ["Sb", "4a", 0, 0, 0], ["Br", "4e", 0, 0.0973, 0.25], ["Br", "8f", 0.1321, 0.1955, 0.6109], ["Br", "8f", 0.1861, 0.4324, 0.9703]], "relaxed_in": "r²SCAN+rVV10", "starting_structure": "a calculated one from the Alexandria database"}, "ground_state": {"method": "r²SCAN+rVV10", "program": "dft", "energy_above_hull_meV_per_atom": 57, "magnetic_order": "none"}, "notes_on_the_results": {"notes": ["By Löwdin's projections, Br1's p orbital along the axis of Vzz holds 1.59 electrons, and the two across it 1.89 each on average; Br2's p orbital along the axis of Vzz holds 1.66 electrons, and the two across it 1.92 each on average; Br3's p orbital along the axis of Vzz holds 1.66 electrons, and the two across it 1.91 each on average. These counts move charge from anions to cations, so they compare only between sites with like neighbours, and to about 0.03 electron. In our tests such counts followed large changes of a gradient, but not always those of about 10%.", "Where the asymmetry is near 1, Vzz's sign and axis say little."]}, "run_times": {"this_property": ["r²SCAN+rVV10 single point with electric field gradients (16 atoms, 84 k-points): 13 s on 16 vCPUs (Intel Xeon).", "r²SCAN+rVV10 single point (16 atoms, 84 k-points): 26 s on 16 vCPUs (Intel Xeon).", "Together these used 10 vCPU-minutes."]}}